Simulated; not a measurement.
{"formula": "Al2GeCl8", "space_group": "C2/m", "property": "phonon spectrum", "method": {"name": "harmonic phonons by finite displacements in r²SCAN+rVV10", "program": "Our DFT code for the forces and phonopy 4.13 for the interpolation, with our own scripts for the force constants and sums", "known_error": "In our tests of r²SCAN, 11 of 136 crystals with a measured structure had an imaginary mode, and in 7 crystals whose lowest mode was at 20i to 73i cm⁻¹, VASP's lay within 9 cm⁻¹ of it."}, "notes": ["The force constants are from frozen waves at 6 distinct wavevectors, on a superlattice that is at least 12 Å across.", "The LO–TO splitting is from Born charges and ε∞ found by perturbation theory in our DFT code with r²SCAN.", "The optical frequencies at Γ are without the shift of the longitudinal modes.", "The zone's boundary is listed only where a wave doubles the cell.", "The dispersion's lines are in the reciprocal axes of the conventional cell, and run from Γ up to the wave that doubles the primitive cell. A point with * is interpolated, which is least sure for the lowest branches, and can make a real mode imaginary. At ζ = 0 the longitudinal modes have their shift for that direction.", "A negative frequency is an imaginary one.", "Wavevectors q are in the reciprocal axes of the conventional cell.", "The remaining notes are on the crystal's structure and ground state.", "The gap of a halide in r²SCAN+rVV10 is typically 25 to 35% too narrow, by our tests."], "caution": "Some of these results are doubtful; see the notes after them.", "structure": {"cell": {"a": 12.775, "b": 7.623, "c": 6.117, "beta": 96.39}, "sites": [["Al", "4i", 0.1859, 0, 0.6377], ["Ge", "2a", 0, 0, 0], ["Cl", "4i", 0.1766, 0, 0.2816], ["Cl", "4i", 0.3459, 0, 0.7596], ["Cl", "8j", 0.0981, 0.2209, 0.7489]], "relaxed_in": "r²SCAN+rVV10", "starting_structure": "a calculated one from the Open Quantum Materials Database"}, "values": {"has_imaginary_modes": null, "highest_frequency_cm-1": 577, "optical_frequencies_at_gamma_cm-1": [40, 46, 54, 71, 73, 81, 81, 89, 94, 110, 114, 126, 133, 140, 153, 163, 164, 169, 170, 192, 193, 231, 337, 344, 448, 449, 454, 457, 537, 545], "highest_longitudinal_frequency_at_gamma_cm-1": 575, "frequencies_at_zone_boundary_cm-1": {"q = (0, 0, 1/2)": [-8, 40, 44, 50, 51, 55, 64, 64, 66, 92, 93, 94, 100, 115, 122, 132, 135, 154, 157, 177, 180, 183, 194, 219, 223, 339, 343, 449, 450, 457, 510, 540, 544], "q = (1/2, 1/2, 0)": [11, 22, 40, 50, 53, 58, 64, 66, 72, 75, 88, 100, 113, 114, 123, 132, 140, 148, 161, 169, 174, 175, 190, 210, 228, 339, 343, 448, 451, 457, 459, 546, 548], "q = (1, 0, 0)": [17, 30, 31, 52, 54, 55, 63, 68, 74, 74, 86, 110, 111, 113, 120, 125, 129, 152, 168, 175, 178, 183, 184, 224, 226, 340, 341, 442, 449, 453, 459, 536, 577], "q = (1/2, 1/2, 1/2)": [19, 39, 49, 50, 54, 60, 62, 67, 69, 86, 90, 103, 106, 115, 119, 133, 134, 152, 157, 166, 176, 183, 196, 209, 222, 338, 342, 445, 454, 464, 491, 542, 546], "q = (1, 0, 1/2)": [30, 47, 50, 53, 56, 57, 64, 68, 69, 79, 86, 109, 110, 113, 121, 126, 135, 156, 158, 158, 174, 188, 192, 200, 227, 338, 342, 443, 454, 467, 480, 547, 551]}, "dispersion_cm-1": {"(ζ, 0, 0)": {"ζ = 0": [0, 0, 0, 40, 46, 54, 71, 73, 81, 81, 89, 94, 109, 114, 126, 133, 153, 154, 163, 169, 170, 177, 192, 221, 231, 340, 344, 448, 449, 454, 457, 537, 576], "ζ = 1/2*": [16, 19, 32, 37, 51, 53, 68, 70, 76, 79, 88, 101, 112, 113, 124, 129, 139, 152, 169, 170, 175, 180, 189, 221, 230, 340, 342, 444, 451, 452, 458, 536, 576], "ζ = 1": [17, 30, 31, 52, 54, 55, 63, 68, 74, 74, 86, 110, 111, 113, 120, 125, 129, 152, 168, 175, 178, 183, 184, 224, 226, 340, 341, 442, 449, 453, 459, 536, 577]}, "(0, ζ, 0)": {"ζ = 0": [0, 0, 0, 41, 46, 54, 71, 73, 81, 81, 89, 94, 109, 114, 126, 133, 140, 153, 164, 169, 170, 179, 192, 193, 231, 337, 344, 449, 454, 457, 467, 537, 545], "ζ = 1/2*": [23, 26, 34, 48, 50, 58, 64, 71, 73, 74, 87, 103, 105, 119, 123, 126, 143, 148, 162, 169, 172, 181, 182, 211, 228, 338, 343, 446, 453, 456, 461, 538, 553], "ζ = 1": [17, 30, 31, 52, 54, 55, 63, 68, 74, 74, 86, 110, 111, 113, 120, 125, 129, 152, 168, 175, 178, 183, 184, 224, 226, 340, 341, 442, 449, 453, 459, 536, 577]}, "(0, 0, ζ)": {"ζ = 0": [0, 0, 0, 40, 46, 54, 71, 77, 81, 81, 94, 109, 114, 119, 126, 133, 149, 162, 163, 169, 170, 188, 192, 201, 231, 339, 344, 448, 449, 457, 506, 537, 545], "ζ = 1/4*": [15, 27, 40, 47, 50, 56, 64, 70, 74, 83, 93, 98, 114, 116, 122, 134, 143, 158, 159, 168, 170, 190, 199, 203, 232, 341, 342, 448, 449, 457, 508, 538, 545], "ζ = 1/2": [-8, 40, 44, 50, 51, 55, 64, 64, 66, 92, 93, 94, 100, 115, 122, 132, 135, 154, 157, 177, 180, 183, 194, 219, 223, 339, 343, 449, 450, 457, 510, 540, 544]}}, "density_of_states": {"bin_width_cm-1": 40, "percent_of_modes": [7, 22, 15, 13, 13, 6, 0, 0, 6, 0, 0, 11, 1, 5, 1], "percent_imaginary": "<0.1"}, "mean_frequency_cm-1": null, "zero_point_energy_meV_per_atom": null, "vibrational_entropy_J_per_K_mol_atoms": null, "isochoric_heat_capacity_J_per_K_mol_atoms": null}, "ground_state": {"method": "r²SCAN+rVV10", "program": "our DFT code", "energy_above_hull_meV_per_atom": 46, "magnetic_order": "none"}, "notes_on_the_results": {"notes": ["It isn't settled whether any mode is imaginary. The lowest calculated mode is 8i cm⁻¹ at q = (0, 0, 1/2). That mode's stiffness is within the calculation's noise of zero. It has 66% of its kinetic energy on Cl and 34% on Ge. Ge moves furthest.", "The sums over the modes don't count as values, since they need every mode to be real, which is in doubt. With every imaginary mode taken as a real one of the same size, the sums over the zone give a mean frequency of 195 cm⁻¹, a zero-point energy of 36.2 meV per atom, and at 298 K an entropy of 36.5 and a heat capacity of 22.5 J/(K·mol of atoms). The lowest gap in the spectrum runs from 240 to 336 cm⁻¹.", "The remaining notes are on the crystal's structure and ground state.", "The crystal's relaxation moved far from the starting structure."]}, "run_times": {"this_property": ["Our DFT code, r²SCAN+rVV10 single point, 23 runs (11 atoms, 48 k-points): 14 to 34 s each on 4 vCPUs (Intel Xeon), summing to 8.8 min.", "Our DFT code, r²SCAN+rVV10 single point, 69 runs (22 atoms, 24 k-points): 5 to 24 s each on 16 vCPUs, summing to 14 min.", "Our DFT code, r²SCAN DFPT permittivity and Born charges with their ground state (11 atoms, 30 k-points, further k-points of its own for the field's response): 10 s on 16 vCPUs (Intel Xeon).", "phonopy, phonon spectrum and thermal properties from given force constants (11 atoms): 3 s on 4 vCPUs (AMD EPYC).", "phonopy, phonon density of states from given force constants (11 atoms): 2 s on 4 vCPUs (AMD EPYC).", "phonopy, phonon dispersion from given force constants (11 atoms): 2 s on 4 vCPUs (AMD EPYC).", "Together these used 4.5 vCPU-hours."]}}